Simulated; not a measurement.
{"formula": "Li2IrO3", "space_group": "C2/m", "property": "the electronic and static permittivities, Born charges and optical vibrations at Γ", "method": {"name": "the dielectric response, starting from the crystal as relaxed in r²SCAN+D4", "program": "our DFT code", "as_run": ["In r²SCAN+D4 the gap is under 0.3 eV, so the crystal was relaxed again in PBEsol+U, with a U of 2.5 eV on Ir. Its cell is then 0.7% larger, and its gap on the k-mesh is 0.15 eV."], "in_general": "Perturbation theory gives the electronic permittivity and, except in most magnets, the Born charges. Where it can't take the ground state's functional, another stands in. Harmonic vibrations give the ions' part. Against measurements, r²SCAN's electronic permittivity was typically 5% off (HSE06's 2%), at worst 31% high or 66% low, and the top frequency 3%. Across 120 crystals, r²SCAN's static permittivity was typically 4% off below 20, and 21% above. Our DFT code gives the electrons' response and force constants. A repeat uses VASP. Our own scripts take slopes where runs give only forces or Berry phases, impose symmetry and sum rules, find the modes, and apply Gonze and Lee's formulas.", "caveats": ["In our tests on other crystals, without a U, PBEsol's electronic permittivity was typically 10% above measurement, and more at narrow gaps.", "In our tests r²SCAN's ε∞ was 7% above measurement in GaAs, but 29% in Cu₂O, whose band edge has d states."]}, "caution": "Some of these results are doubtful; see the notes after them.", "values": {"electronic_permittivity": null, "static_permittivity": null, "refractive_index": null, "birefringence": null, "lowest_optical_vibration_at_Γ_in_cm⁻¹": null, "highest_vibration_at_Γ_without_the_longitudinal_shift_in_cm⁻¹": null, "highest_vibration_at_Γ_with_the_longitudinal_shift_in_cm⁻¹": null}, "structure": {"cell": {"a": 5.036, "b": 8.844, "c": 5.075, "beta": 109.01}, "sites": [["Li", "2a", 0, 0, 0], ["Li", "2d", 0, 0.5, 0.5], ["Li", "4g", 0, 0.3428, 0], ["Ir", "4h", 0, 0.17, 0.5], ["O", "4i", 0.2346, 0, 0.733], ["O", "8j", 0.2499, 0.1698, 0.2601]], "relaxed_in": "r²SCAN+D4", "starting_structure": "a calculated one from the Open Quantum Materials Database"}, "notes_on_the_results": {"notes": ["In r²SCAN+D4 the gap is under 0.3 eV, so the crystal was relaxed again in PBEsol+U, with a U of 2.5 eV on Ir. Its cell is then 0.7% larger, and its gap on the k-mesh is 0.15 eV. In our tests on other crystals, without a U, PBEsol's electronic permittivity was typically 10% above measurement, and more at narrow gaps.", "This tool's values are printed only as calculated, and are too unsure to count as results. In PBEsol+U the least direct gap is only 0.16 eV, under our limit of 0.3 eV, below which the response to a field may not be converged.", "Our DFT code calculated the response to a field and the vibrations at Γ by perturbation theory in PBEsol+U, for the relaxed crystal, in its magnetic order and averaged over that order's domains. The k-mesh may be coarse for the vibrations. It wasn't refined further, since a small error in their forces would change the static permittivity by under 4%.", "Electronic permittivity ε∞, with the ions held: 22.30 along b, and from 8.46 to 69.97 in the plane of a and c, with a mean of 33.58. Well below the gap and above the vibrations, the mean gives a refractive index of 5.795, and the birefringence is 5.456. In PBEsol+U, whose gaps are usually too narrow, the least direct gap is only 0.16 eV, so the index and the figures that follow from it may be too large. In our tests r²SCAN's ε∞ was 7% above measurement in GaAs, but 29% in Cu₂O, whose band edge has d states.", "Born charges in e, as means over directions: Li1 +1.36 (principal values +0.97, +1.36 and +1.75), Li2 +0.78 (principal values +0.26, +1.02 and +1.04), Li3 +1.34 (principal values +1.11, +1.15 and +1.76), Ir +3.46 (principal values +1.68, +3.60 and +5.10), O1 −2.77 (principal values −5.43, −2.04 and −0.84), O2 −1.55 (principal values −2.80, −1.74 and −0.12).", "Static permittivity, with the ions free and the cell held: 39.7 along b, and from 17.8 to 80.8 in the plane of a and c, with a mean of 46.1. Of the 12.6 that the ions add to the mean, 2.35 comes from the vibration at 199 cm⁻¹ (kinetic energy 94% Li), 2.00 from that at 416 cm⁻¹ (65% O and 35% Li) and 1.52 from that at 207 cm⁻¹ (94% Li). The polar vibrations' mean frequency, weighted by what each adds and taken over inverse squares, is 283 cm⁻¹.", "Optical vibrations at Γ, without the longitudinal shift, run from 167 to 615 cm⁻¹, and number 33. The lowest one's kinetic energy is 91% Ir, and the highest one's 100% O. With the field that a long polar wave brings, the polar vibrations reach 575 cm⁻¹ at most, so the highest frequency is still the 615 of one that isn't polar."], "on_the_method": {"caveats": ["This tool's values are printed only as calculated, and are too unsure to count as results.", "Our DFT code calculated the response to a field and the vibrations at Γ by perturbation theory in PBEsol+U, for the relaxed crystal, in its magnetic order and averaged over that order's domains. The k-mesh may be coarse for the vibrations. It wasn't refined further, since a small error in their forces would change the static permittivity by under 4%.", "In PBEsol+U, whose gaps are usually too narrow, the least direct gap is only 0.16 eV, so the index and the figures that follow from it may be too large."]}}, "run_times": {"this_calculation": ["Our DFT code, PBEsol+U single point, 12 runs (24 atoms, spin-polarised): from 10 s (30 k-points, light settings) to 25 s (48 k-points) on 4 vCPUs (Intel Xeon), summing to 3.3 min.", "Our DFT code, PBEsol+U single point, 2 runs (24 atoms, spin-polarised): 19 s (210 k-points) and 54 s (240 k-points) on 16 vCPUs.", "Our DFT code, PBEsol+U search for the lowest filling of the orbitals, 2 runs (24 atoms, 18 k-points, spin-polarised, light settings): 8 to 23 s each on 4 vCPUs (Intel Xeon).", "Our DFT code, PBEsol+U relaxation (24 atoms, 108 k-points, spin-polarised, 8 steps): 24 s on 16 vCPUs (Intel Xeon).", "Our DFT code, PBEsol+U single point with band energies, 3 runs (24 atoms, 210 k-points, spin-polarised): from 11 s (bands at 30 k-points) to 24 s (bands at 348 k-points) on 16 vCPUs (AMD EPYC), summing to 58 s.", "Our DFT code, PBEsol+U DFPT Γ-point phonons, permittivity and Born charges with their ground state (24 atoms, 210 k-points, 1,344-point k-mesh for the field's response in a reduced basis, spin-polarised): 24 min on 32 vCPUs (AMD EPYC).", "Together these used 14 vCPU-hours."]}}